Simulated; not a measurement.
{"formula": "BaMn2Si2O7", "space_group": "C2/c", "property": "infrared spectrum", "method": {"name": "r²SCAN+U (U = 1.7 eV on Mn), from the harmonic vibrations at Γ and the Born charges, with those charges from Berry phases, and with the electronic permittivity in HSE06", "program": "dft", "known_error": "In our tests of r²SCAN on 200 measured infrared and Raman lines of 41 crystals, half of the frequencies were within 1.6% and nine in ten within 7%, soft ones worst, but no intensity was compared with a measurement; none of those tests was on a magnet."}, "notes": ["In our tests HSE06's electronic permittivity was 5% below the measured one in MnO, and 7 to 25% below PBEsol+U's in four oxides.", "By symmetry, the optical modes are 35Ag + 37Bg, seen in Raman spectra alone; and 34Au + 35Bu, seen in infrared spectra alone.", "Only a few kinds of bond are examined in naming a mode's motion, so it may also stretch others.", "The lines are at their harmonic, transverse frequencies. Stability away from Γ wasn't calculated. Intensities are areas, averaged over directions and for a mole of the formula as it's written. A relative one has the largest as 100, and is null where symmetry forbids the line. Brackets give the direction of the field that is absorbed. Only the main shares of the kinetic energy are given.", "The remaining notes are on the crystal's structure and ground state.", "In our tests on oxides of divalent Mn or Ni, the gap in r²SCAN with a U was mostly too narrow, by up to 1.8 eV.", "r²SCAN+U can choose the wrong magnetic order, or give one to a crystal that really has none."], "caution": "Some of these results are doubtful; see the notes after them.", "values": {"infrared_active_lines": 69, "strongest_line_cm-1": 914, "its_intensity_km_per_mol": 722, "total_intensity_km_per_mol": 7365, "highest_polar_longitudinal_frequency_cm-1": 1030, "lines": [{"frequency_cm-1": 56, "symmetry": "Bg", "relative_intensity": null, "raman_active": true, "kinetic_energy": "Ba 66%"}, {"frequency_cm-1": 57, "symmetry": "Bg", "relative_intensity": null, "raman_active": true, "kinetic_energy": "O 44%, Mn 31%, Ba 18%"}, {"frequency_cm-1": 59, "symmetry": "Au (∥ b)", "relative_intensity": 0, "raman_active": false, "kinetic_energy": "Ba 73%"}, {"frequency_cm-1": 71, "symmetry": "Ag", "relative_intensity": null, "raman_active": true, "kinetic_energy": "Ba 67%, Mn 16%"}, {"frequency_cm-1": 71, "symmetry": "Bg", "relative_intensity": null, "raman_active": true, "kinetic_energy": "Ba 62%, Mn 21%"}, {"frequency_cm-1": 72, "symmetry": "Ag", "relative_intensity": null, "raman_active": true, "kinetic_energy": "Ba 93%"}, {"frequency_cm-1": 75, "symmetry": "Bu (⊥ b)", "relative_intensity": 0, "raman_active": false, "kinetic_energy": "Ba 84%"}, {"frequency_cm-1": 80, "symmetry": "Bu (⊥ b)", "relative_intensity": 8, "raman_active": false, "kinetic_energy": "Ba 53%, Mn 21%, O 19%"}, {"frequency_cm-1": 81, "symmetry": "Ag", "relative_intensity": null, "raman_active": true, "kinetic_energy": "Ba 68%, O 20%"}, {"frequency_cm-1": 84, "symmetry": "Bu (⊥ b)", "relative_intensity": 5, "raman_active": false, "kinetic_energy": "O 39%, Mn 32%, Si 16%"}, {"frequency_cm-1": 88, "symmetry": "Bu (⊥ b)", "relative_intensity": 2, "raman_active": false, "kinetic_energy": "Mn 45%, O 25%, Ba 25%"}, {"frequency_cm-1": 88, "symmetry": "Bg", "relative_intensity": null, "raman_active": true, "kinetic_energy": "Mn 42%, Ba 31%, O 19%"}, {"frequency_cm-1": 88, "symmetry": "Au (∥ b)", "relative_intensity": 0, "raman_active": false, "kinetic_energy": "Mn 42%, Ba 27%, O 23%"}, {"frequency_cm-1": 90, "symmetry": "Ag", "relative_intensity": null, "raman_active": true, "kinetic_energy": "O 42%, Ba 29%, Si 16%"}, {"frequency_cm-1": 100, "symmetry": "Bg", "relative_intensity": null, "raman_active": true, "kinetic_energy": "Ba 59%, O 23%"}, {"frequency_cm-1": 100, "symmetry": "Au (∥ b)", "relative_intensity": 9, "raman_active": false, "kinetic_energy": "Ba 60%, O 19%"}, {"frequency_cm-1": 101, "symmetry": "Bu (⊥ b)", "relative_intensity": 0, "raman_active": false, "kinetic_energy": "O 54%, Mn 25%"}, {"frequency_cm-1": 104, "symmetry": "Au (∥ b)", "relative_intensity": 6, "raman_active": false, "kinetic_energy": "Ba 80%"}, {"frequency_cm-1": 107, "symmetry": "Bg", "relative_intensity": null, "raman_active": true, "kinetic_energy": "O 43%, Ba 26%, Mn 25%"}, {"frequency_cm-1": 113, "symmetry": "Bg", "relative_intensity": null, "raman_active": true, "kinetic_energy": "O 57%, Mn 24%"}, {"frequency_cm-1": 114, "symmetry": "Ag", "relative_intensity": null, "raman_active": true, "kinetic_energy": "Mn 43%, O 41%"}, {"frequency_cm-1": 115, "symmetry": "Bu (⊥ b)", "relative_intensity": 6, "raman_active": false, "kinetic_energy": "Mn 49%, O 25%, Ba 24%"}, {"frequency_cm-1": 119, "symmetry": "Bg", "relative_intensity": null, "raman_active": true, "kinetic_energy": "Mn 44%, O 35%"}, {"frequency_cm-1": 119, "symmetry": "Au (∥ b)", "relative_intensity": 1, "raman_active": false, "kinetic_energy": "O 57%, Mn 35%"}, {"frequency_cm-1": 121, "symmetry": "Ag", "relative_intensity": null, "raman_active": true, "kinetic_energy": "O 51%, Mn 37%"}, {"frequency_cm-1": 123, "symmetry": "Bu (⊥ b)", "relative_intensity": 16, "raman_active": false, "kinetic_energy": "O 43%, Mn 37%"}, {"frequency_cm-1": 129, "symmetry": "Ag", "relative_intensity": null, "raman_active": true, "kinetic_energy": "O 60%, Mn 26%"}, {"frequency_cm-1": 130, "symmetry": "Au (∥ b)", "relative_intensity": 1, "raman_active": false, "kinetic_energy": "Mn 56%, O 27%"}, {"frequency_cm-1": 134, "symmetry": "Bg", "relative_intensity": null, "raman_active": true, "kinetic_energy": "O 49%, Mn 34%, Si 16%"}, {"frequency_cm-1": 136, "symmetry": "Au (∥ b)", "relative_intensity": 0, "raman_active": false, "kinetic_energy": "O 60%, Mn 20%"}, {"frequency_cm-1": 144, "symmetry": "Bu (⊥ b)", "relative_intensity": 7, "raman_active": false, "kinetic_energy": "O 43%, Mn 38%, Si 18%"}, {"frequency_cm-1": 145, "symmetry": "Ag", "relative_intensity": null, "raman_active": true, "kinetic_energy": "Mn 48%, O 35%"}, {"frequency_cm-1": 149, "symmetry": "Bg", "relative_intensity": null, "raman_active": true, "kinetic_energy": "Mn 48%, O 33%"}, {"frequency_cm-1": 149, "symmetry": "Au (∥ b)", "relative_intensity": 0, "raman_active": false, "kinetic_energy": "Mn 57%, O 28%"}, {"frequency_cm-1": 156, "symmetry": "Bu (⊥ b)", "relative_intensity": 6, "raman_active": false, "kinetic_energy": "O 63%, Mn 27%"}, {"frequency_cm-1": 159, "symmetry": "Ag", "relative_intensity": null, "raman_active": true, "kinetic_energy": "O 40%, Mn 33%"}, {"frequency_cm-1": 160, "symmetry": "Bg", "relative_intensity": null, "raman_active": true, "kinetic_energy": "Mn 46%, O 36%"}, {"frequency_cm-1": 170, "symmetry": "Ag", "relative_intensity": null, "raman_active": true, "kinetic_energy": "O 46%, Mn 33%, Si 20%"}, {"frequency_cm-1": 174, "symmetry": "Bu (⊥ b)", "relative_intensity": 8, "raman_active": false, "kinetic_energy": "Mn 62%, O 34%"}, {"frequency_cm-1": 175, "symmetry": "Bg", "relative_intensity": null, "raman_active": true, "kinetic_energy": "Mn 71%, O 24%"}, {"frequency_cm-1": 178, "symmetry": "Au (∥ b)", "relative_intensity": 5, "raman_active": false, "kinetic_energy": "O 68%, Mn 23%"}, {"frequency_cm-1": 184, "symmetry": "Au (∥ b)", "relative_intensity": 0, "raman_active": false, "kinetic_energy": "O 81%"}, {"frequency_cm-1": 184, "symmetry": "Ag", "relative_intensity": null, "raman_active": true, "kinetic_energy": "Mn 61%, O 35%"}, {"frequency_cm-1": 192, "symmetry": "Bu (⊥ b)", "relative_intensity": 8, "raman_active": false, "kinetic_energy": "O 74%, Mn 19%", "motion": "bends Si₂O₇ groups"}, {"frequency_cm-1": 203, "symmetry": "Au (∥ b)", "relative_intensity": 0, "raman_active": false, "kinetic_energy": "O 72%, Mn 20%"}, {"frequency_cm-1": 207, "symmetry": "Bg", "relative_intensity": null, "raman_active": true, "kinetic_energy": "O 71%, Mn 16%"}, {"frequency_cm-1": 216, "symmetry": "Bg", "relative_intensity": null, "raman_active": true, "kinetic_energy": "Mn 47%, O 45%"}, {"frequency_cm-1": 220, "symmetry": "Ag", "relative_intensity": null, "raman_active": true, "kinetic_energy": "O 76%, Si 16%"}, {"frequency_cm-1": 222, "symmetry": "Bu (⊥ b)", "relative_intensity": 3, "raman_active": false, "kinetic_energy": "O 48%, Mn 43%"}, {"frequency_cm-1": 232, "symmetry": "Ag", "relative_intensity": null, "raman_active": true, "kinetic_energy": "O 83%"}, {"frequency_cm-1": 238, "symmetry": "Bu (⊥ b)", "relative_intensity": 11, "raman_active": false, "kinetic_energy": "O 48%, Mn 44%"}, {"frequency_cm-1": 240, "symmetry": "Au (∥ b)", "relative_intensity": 9, "raman_active": false, "kinetic_energy": "O 56%, Mn 33%"}, {"frequency_cm-1": 247, "symmetry": "Bg", "relative_intensity": null, "raman_active": true, "kinetic_energy": "O 61%, Mn 33%"}, {"frequency_cm-1": 249, "symmetry": "Bu (⊥ b)", "relative_intensity": 20, "raman_active": false, "kinetic_energy": "O 56%, Mn 30%"}, {"frequency_cm-1": 250, "symmetry": "Ag", "relative_intensity": null, "raman_active": true, "kinetic_energy": "O 50%, Mn 42%"}, {"frequency_cm-1": 253, "symmetry": "Bg", "relative_intensity": null, "raman_active": true, "kinetic_energy": "O 52%, Mn 43%"}, {"frequency_cm-1": 254, "symmetry": "Au (∥ b)", "relative_intensity": 0, "raman_active": false, "kinetic_energy": "O 82%", "motion": "bends Si₂O₇ groups"}, {"frequency_cm-1": 263, "symmetry": "Au (∥ b)", "relative_intensity": 5, "raman_active": false, "kinetic_energy": "O 50%, Mn 30%, Si 20%"}, {"frequency_cm-1": 264, "symmetry": "Bu (⊥ b)", "relative_intensity": 9, "raman_active": false, "kinetic_energy": "O 69%, Mn 24%"}, {"frequency_cm-1": 266, "symmetry": "Bg", "relative_intensity": null, "raman_active": true, "kinetic_energy": "O 66%, Mn 20%"}, {"frequency_cm-1": 272, "symmetry": "Ag", "relative_intensity": null, "raman_active": true, "kinetic_energy": "O 65%, Mn 27%"}, {"frequency_cm-1": 288, "symmetry": "Ag", "relative_intensity": null, "raman_active": true, "kinetic_energy": "O 64%, Mn 25%"}, {"frequency_cm-1": 290, "symmetry": "Bg", "relative_intensity": null, "raman_active": true, "kinetic_energy": "O 58%, Mn 23%, Si 19%"}, {"frequency_cm-1": 292, "symmetry": "Bu (⊥ b)", "relative_intensity": 10, "raman_active": false, "kinetic_energy": "O 55%, Mn 33%"}, {"frequency_cm-1": 296, "symmetry": "Au (∥ b)", "relative_intensity": 4, "raman_active": false, "kinetic_energy": "O 72%", "motion": "bends Si₂O₇ groups"}, {"frequency_cm-1": 310, "symmetry": "Bg", "relative_intensity": null, "raman_active": true, "kinetic_energy": "O 60%, Mn 33%", "motion": "stretches Mn–O"}, {"frequency_cm-1": 312, "symmetry": "Ag", "relative_intensity": null, "raman_active": true, "kinetic_energy": "O 61%, Si 20%, Mn 18%", "motion": "bends Si₂O₇ groups"}, {"frequency_cm-1": 313, "symmetry": "Bu (⊥ b)", "relative_intensity": 3, "raman_active": false, "kinetic_energy": "O 62%, Mn 30%", "motion": "stretches Mn–O"}, {"frequency_cm-1": 320, "symmetry": "Au (∥ b)", "relative_intensity": 0, "raman_active": false, "kinetic_energy": "O 52%, Mn 30%, Si 17%"}, {"frequency_cm-1": 336, "symmetry": "Bu (⊥ b)", "relative_intensity": 0, "raman_active": false, "kinetic_energy": "O 64%, Mn 20%, Si 16%", "motion": "bends Si₂O₇ groups"}, {"frequency_cm-1": 337, "symmetry": "Au (∥ b)", "relative_intensity": 24, "raman_active": false, "kinetic_energy": "O 55%, Mn 30%, Si 15%", "motion": "stretches Mn–O"}, {"frequency_cm-1": 341, "symmetry": "Ag", "relative_intensity": null, "raman_active": true, "kinetic_energy": "O 66%, Mn 17%, Si 17%", "motion": "bends Si₂O₇ groups"}, {"frequency_cm-1": 346, "symmetry": "Bg", "relative_intensity": null, "raman_active": true, "kinetic_energy": "O 66%, Si 18%, Mn 16%", "motion": "bends Si₂O₇ groups"}, {"frequency_cm-1": 385, "symmetry": "Ag", "relative_intensity": null, "raman_active": true, "kinetic_energy": "O 86%", "motion": "bends Si₂O₇ groups"}, {"frequency_cm-1": 393, "symmetry": "Bu (⊥ b)", "relative_intensity": 8, "raman_active": false, "kinetic_energy": "O 76%", "motion": "bends Si₂O₇ groups"}, {"frequency_cm-1": 394, "symmetry": "Bg", "relative_intensity": null, "raman_active": true, "kinetic_energy": "O 85%", "motion": "bends Si₂O₇ groups"}, {"frequency_cm-1": 396, "symmetry": "Au (∥ b)", "relative_intensity": 0, "raman_active": false, "kinetic_energy": "O 80%, Si 16%", "motion": "bends Si₂O₇ groups"}, {"frequency_cm-1": 400, "symmetry": "Bg", "relative_intensity": null, "raman_active": true, "kinetic_energy": "O 75%", "motion": "bends Si₂O₇ groups"}, {"frequency_cm-1": 403, "symmetry": "Bu (⊥ b)", "relative_intensity": 7, "raman_active": false, "kinetic_energy": "O 85%", "motion": "bends Si₂O₇ groups"}, {"frequency_cm-1": 409, "symmetry": "Ag", "relative_intensity": null, "raman_active": true, "kinetic_energy": "O 70%, Mn 17%", "motion": "bends Si₂O₇ groups"}, {"frequency_cm-1": 411, "symmetry": "Au (∥ b)", "relative_intensity": 2, "raman_active": false, "kinetic_energy": "O 77%", "motion": "bends Si₂O₇ groups"}, {"frequency_cm-1": 420, "symmetry": "Bu (⊥ b)", "relative_intensity": 16, "raman_active": false, "kinetic_energy": "O 73%, Si 21%", "motion": "bends Si₂O₇ groups"}, {"frequency_cm-1": 423, "symmetry": "Bg", "relative_intensity": null, "raman_active": true, "kinetic_energy": "O 81%, Si 18%", "motion": "bends Si₂O₇ groups"}, {"frequency_cm-1": 431, "symmetry": "Au (∥ b)", "relative_intensity": 0, "raman_active": false, "kinetic_energy": "O 83%", "motion": "bends Si₂O₇ groups"}, {"frequency_cm-1": 434, "symmetry": "Au (∥ b)", "relative_intensity": 44, "raman_active": false, "kinetic_energy": "O 72%, Si 24%", "motion": "bends Si₂O₇ groups"}, {"frequency_cm-1": 434, "symmetry": "Ag", "relative_intensity": null, "raman_active": true, "kinetic_energy": "O 82%, Si 17%", "motion": "bends Si₂O₇ groups"}, {"frequency_cm-1": 437, "symmetry": "Bu (⊥ b)", "relative_intensity": 6, "raman_active": false, "kinetic_energy": "O 74%, Si 21%", "motion": "bends Si₂O₇ groups"}, {"frequency_cm-1": 440, "symmetry": "Ag", "relative_intensity": null, "raman_active": true, "kinetic_energy": "O 75%, Si 22%", "motion": "bends Si₂O₇ groups"}, {"frequency_cm-1": 443, "symmetry": "Bg", "relative_intensity": null, "raman_active": true, "kinetic_energy": "O 70%, Si 21%", "motion": "bends Si₂O₇ groups"}, {"frequency_cm-1": 468, "symmetry": "Bu (⊥ b)", "relative_intensity": 0, "raman_active": false, "kinetic_energy": "O 71%, Si 24%", "motion": "bends Si₂O₇ groups"}, {"frequency_cm-1": 473, "symmetry": "Bg", "relative_intensity": null, "raman_active": true, "kinetic_energy": "O 68%, Si 26%", "motion": "bends Si₂O₇ groups"}, {"frequency_cm-1": 475, "symmetry": "Ag", "relative_intensity": null, "raman_active": true, "kinetic_energy": "O 73%, Si 25%", "motion": "bends Si₂O₇ groups"}, {"frequency_cm-1": 477, "symmetry": "Bu (⊥ b)", "relative_intensity": 13, "raman_active": false, "kinetic_energy": "O 76%, Si 20%", "motion": "bends Si₂O₇ groups"}, {"frequency_cm-1": 477, "symmetry": "Au (∥ b)", "relative_intensity": 31, "raman_active": false, "kinetic_energy": "O 76%, Si 23%", "motion": "bends Si₂O₇ groups"}, {"frequency_cm-1": 487, "symmetry": "Au (∥ b)", "relative_intensity": 19, "raman_active": false, "kinetic_energy": "O 78%, Si 20%", "motion": "bends Si₂O₇ groups"}, {"frequency_cm-1": 487, "symmetry": "Bg", "relative_intensity": null, "raman_active": true, "kinetic_energy": "O 78%, Si 16%", "motion": "bends Si₂O₇ groups"}, {"frequency_cm-1": 498, "symmetry": "Ag", "relative_intensity": null, "raman_active": true, "kinetic_energy": "O 83%, Si 16%", "motion": "bends Si₂O₇ groups"}, {"frequency_cm-1": 507, "symmetry": "Bu (⊥ b)", "relative_intensity": 7, "raman_active": false, "kinetic_energy": "O 80%", "motion": "bends Si₂O₇ groups"}, {"frequency_cm-1": 508, "symmetry": "Bg", "relative_intensity": null, "raman_active": true, "kinetic_energy": "O 83%", "motion": "bends Si₂O₇ groups"}, {"frequency_cm-1": 517, "symmetry": "Au (∥ b)", "relative_intensity": 9, "raman_active": false, "kinetic_energy": "O 87%", "motion": "bends Si₂O₇ groups"}, {"frequency_cm-1": 519, "symmetry": "Ag", "relative_intensity": null, "raman_active": true, "kinetic_energy": "O 87%", "motion": "bends Si₂O₇ groups"}, {"frequency_cm-1": 533, "symmetry": "Bu (⊥ b)", "relative_intensity": 48, "raman_active": false, "kinetic_energy": "O 79%, Si 18%", "motion": "bends Si₂O₇ groups"}, {"frequency_cm-1": 563, "symmetry": "Au (∥ b)", "relative_intensity": 0, "raman_active": false, "kinetic_energy": "O 84%", "motion": "bends Si₂O₇ groups"}, {"frequency_cm-1": 568, "symmetry": "Ag", "relative_intensity": null, "raman_active": true, "kinetic_energy": "O 82%", "motion": "bends Si₂O₇ groups"}, {"frequency_cm-1": 568, "symmetry": "Bg", "relative_intensity": null, "raman_active": true, "kinetic_energy": "O 73%, Si 23%", "motion": "bends Si₂O₇ groups"}, {"frequency_cm-1": 570, "symmetry": "Bg", "relative_intensity": null, "raman_active": true, "kinetic_energy": "O 86%", "motion": "bends Si₂O₇ groups"}, {"frequency_cm-1": 582, "symmetry": "Bu (⊥ b)", "relative_intensity": 3, "raman_active": false, "kinetic_energy": "O 75%, Si 22%", "motion": "bends Si₂O₇ groups"}, {"frequency_cm-1": 585, "symmetry": "Ag", "relative_intensity": null, "raman_active": true, "kinetic_energy": "O 80%, Si 17%", "motion": "bends Si₂O₇ groups"}, {"frequency_cm-1": 592, "symmetry": "Au (∥ b)", "relative_intensity": 6, "raman_active": false, "kinetic_energy": "O 79%, Si 19%", "motion": "bends Si₂O₇ groups"}, {"frequency_cm-1": 705, "symmetry": "Bu (⊥ b)", "relative_intensity": 18, "raman_active": false, "kinetic_energy": "O 63%, Si 36%", "motion": "stretches Si–O symmetrically"}, {"frequency_cm-1": 707, "symmetry": "Bg", "relative_intensity": null, "raman_active": true, "kinetic_energy": "O 65%, Si 35%", "motion": "stretches Si–O symmetrically"}, {"frequency_cm-1": 709, "symmetry": "Au (∥ b)", "relative_intensity": 0, "raman_active": false, "kinetic_energy": "O 64%, Si 35%", "motion": "stretches Si–O symmetrically"}, {"frequency_cm-1": 710, "symmetry": "Ag", "relative_intensity": null, "raman_active": true, "kinetic_energy": "O 66%, Si 34%", "motion": "stretches Si–O symmetrically"}, {"frequency_cm-1": 841, "symmetry": "Bg", "relative_intensity": null, "raman_active": true, "kinetic_energy": "O 87%", "motion": "stretches Si–O symmetrically"}, {"frequency_cm-1": 842, "symmetry": "Bu (⊥ b)", "relative_intensity": 10, "raman_active": false, "kinetic_energy": "O 86%", "motion": "stretches Si–O"}, {"frequency_cm-1": 844, "symmetry": "Ag", "relative_intensity": null, "raman_active": true, "kinetic_energy": "O 87%", "motion": "stretches Si–O symmetrically"}, {"frequency_cm-1": 846, "symmetry": "Au (∥ b)", "relative_intensity": 72, "raman_active": false, "kinetic_energy": "O 86%", "motion": "stretches Si–O"}, {"frequency_cm-1": 886, "symmetry": "Bu (⊥ b)", "relative_intensity": 70, "raman_active": false, "kinetic_energy": "O 63%, Si 37%", "motion": "stretches Si–O"}, {"frequency_cm-1": 887, "symmetry": "Bg", "relative_intensity": null, "raman_active": true, "kinetic_energy": "O 61%, Si 39%", "motion": "stretches Si–O antisymmetrically"}, {"frequency_cm-1": 895, "symmetry": "Ag", "relative_intensity": null, "raman_active": true, "kinetic_energy": "O 59%, Si 41%", "motion": "stretches Si–O antisymmetrically"}, {"frequency_cm-1": 895, "symmetry": "Au (∥ b)", "relative_intensity": 2, "raman_active": false, "kinetic_energy": "O 60%, Si 40%", "motion": "stretches Si–O antisymmetrically"}, {"frequency_cm-1": 903, "symmetry": "Bu (⊥ b)", "relative_intensity": 75, "raman_active": false, "kinetic_energy": "O 63%, Si 37%", "motion": "stretches Si–O"}, {"frequency_cm-1": 911, "symmetry": "Au (∥ b)", "relative_intensity": 13, "raman_active": false, "kinetic_energy": "O 65%, Si 35%", "motion": "stretches Si–O"}, {"frequency_cm-1": 911, "symmetry": "Ag", "relative_intensity": null, "raman_active": true, "kinetic_energy": "O 59%, Si 41%", "motion": "stretches Si–O antisymmetrically"}, {"frequency_cm-1": 911, "symmetry": "Bg", "relative_intensity": null, "raman_active": true, "kinetic_energy": "O 59%, Si 41%", "motion": "stretches Si–O antisymmetrically"}, {"frequency_cm-1": 914, "symmetry": "Bu (⊥ b)", "relative_intensity": 100, "raman_active": false, "kinetic_energy": "O 63%, Si 37%", "motion": "stretches Si–O"}, {"frequency_cm-1": 925, "symmetry": "Bg", "relative_intensity": null, "raman_active": true, "kinetic_energy": "O 70%, Si 30%", "motion": "stretches Si–O"}, {"frequency_cm-1": 935, "symmetry": "Ag", "relative_intensity": null, "raman_active": true, "kinetic_energy": "O 69%, Si 31%", "motion": "stretches Si–O"}, {"frequency_cm-1": 935, "symmetry": "Au (∥ b)", "relative_intensity": 65, "raman_active": false, "kinetic_energy": "O 76%, Si 24%", "motion": "stretches Si–O antisymmetrically"}, {"frequency_cm-1": 937, "symmetry": "Bg", "relative_intensity": null, "raman_active": true, "kinetic_energy": "O 73%, Si 26%", "motion": "stretches Si–O antisymmetrically"}, {"frequency_cm-1": 937, "symmetry": "Ag", "relative_intensity": null, "raman_active": true, "kinetic_energy": "O 71%, Si 28%", "motion": "stretches Si–O antisymmetrically"}, {"frequency_cm-1": 942, "symmetry": "Bu (⊥ b)", "relative_intensity": 8, "raman_active": false, "kinetic_energy": "O 80%, Si 20%", "motion": "stretches Si–O antisymmetrically"}, {"frequency_cm-1": 952, "symmetry": "Au (∥ b)", "relative_intensity": 5, "raman_active": false, "kinetic_energy": "O 66%, Si 33%", "motion": "stretches Si–O antisymmetrically"}, {"frequency_cm-1": 953, "symmetry": "Bg", "relative_intensity": null, "raman_active": true, "kinetic_energy": "O 59%, Si 41%", "motion": "stretches Si–O antisymmetrically"}, {"frequency_cm-1": 958, "symmetry": "Ag", "relative_intensity": null, "raman_active": true, "kinetic_energy": "O 61%, Si 38%", "motion": "stretches Si–O antisymmetrically"}, {"frequency_cm-1": 960, "symmetry": "Bu (⊥ b)", "relative_intensity": 91, "raman_active": false, "kinetic_energy": "O 56%, Si 44%", "motion": "stretches Si–O antisymmetrically"}, {"frequency_cm-1": 964, "symmetry": "Bu (⊥ b)", "relative_intensity": 54, "raman_active": false, "kinetic_energy": "O 57%, Si 43%", "motion": "stretches Si–O antisymmetrically"}, {"frequency_cm-1": 966, "symmetry": "Au (∥ b)", "relative_intensity": 21, "raman_active": false, "kinetic_energy": "O 57%, Si 43%", "motion": "stretches Si–O antisymmetrically"}, {"frequency_cm-1": 997, "symmetry": "Ag", "relative_intensity": null, "raman_active": true, "kinetic_energy": "O 58%, Si 42%", "motion": "stretches Si–O antisymmetrically"}, {"frequency_cm-1": 1008, "symmetry": "Au (∥ b)", "relative_intensity": 7, "raman_active": false, "kinetic_energy": "O 57%, Si 43%", "motion": "stretches Si–O antisymmetrically"}, {"frequency_cm-1": 1011, "symmetry": "Bg", "relative_intensity": null, "raman_active": true, "kinetic_energy": "O 56%, Si 44%", "motion": "stretches Si–O antisymmetrically"}]}, "structure": {"cell": {"a": 7.306, "b": 12.991, "c": 14.007, "beta": 90.17}, "sites": [["Ba", "8f", 0.1972, 0.0168, 0.1212], ["Mn", "4e", 0, 0.2295, 0.25], ["Mn", "4e", 0, 0.7697, 0.25], ["Mn", "8f", 0.0328, 0.2334, 0.5094], ["Si", "8f", 0.1732, 0.3986, 0.6199], ["Si", "8f", 0.214, 0.3781, 0.1349], ["O", "8f", 0.0085, 0.3263, 0.8655], ["O", "8f", 0.0853, 0.2778, 0.1149], ["O", "8f", 0.087, 0.4831, 0.1207], ["O", "8f", 0.117, 0.1091, 0.9386], ["O", "8f", 0.1731, 0.1115, 0.2982], ["O", "8f", 0.2226, 0.1334, 0.7541], ["O", "8f", 0.2477, 0.3663, 0.5149]], "relaxed_in": "r²SCAN+U (U = 1.7 eV on Mn)", "starting_structure": "a calculated one from the Materials Project"}, "ground_state": {"method": "r²SCAN+U", "program": "dft", "energy_above_hull_meV_per_atom": 0, "magnetic_order": "ferrimagnetic"}, "notes_on_the_results": {"notes": ["The second strongest line, at 960 cm⁻¹, is 91% as strong as the strongest, so a small error could make them change places.", "The Born charges, as means over directions and each element's atoms, are 2.74 for Ba, 2.15 for Mn, 3.04 for Si and −1.87 for O. A line's dipole needn't follow from the mean Born charges, since their principal values run from −2.83 to −1.10 for O."]}, "run_times": {"this_property": ["r²SCAN+U finite-difference Γ-point phonons with their ground state (48 atoms, 16 k-points, spin-polarised): 21 min on 16 vCPUs (AMD EPYC).", "r²SCAN+U single point with Berry-phase polarisation, 73 runs (48 atoms, 32 k-points, spin-polarised): 32 to 72 s each on 16 vCPUs (AMD EPYC), summing to 64 min.", "HSE06 single point (48 atoms, 4 k-points, spin-polarised): 40 s on 16 vCPUs (AMD EPYC).", "HSE06 DFPT permittivity and Born charges with their ground state (48 atoms, 4 k-points, further k-points of its own for the field's response, spin-polarised): 8.1 min on 32 vCPUs (AMD EPYC).", "Together these used 27 vCPU-hours."]}}